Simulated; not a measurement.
{"film": "amorphous In–Ga–Zn oxide (In:Ga:Zn = 2:3:1)", "defect": "one added H", "method": "Plane-wave PAW DFT in VASP 6.6.1, with the potentials In_d, Ga_d_GW, Zn, O and H, at 450 eV, in a periodic amorphous cell of about 72 metal atoms, made self-consistent at the one k-point (¼, ¼, ¼). Each run begins with a rough one in PBEsol, which in a charged cell gives a BRMIX warning, as it starts from neutral atoms. Every run is a single point at a structure that r²SCAN relaxed in our DFT code, in a cell that a learned potential had quenched. A defect's structure is a minimum from a search about one site. It needn't be the lowest there, nor its charge the stable one. The cell has one defect for about 100 O, and a uniform background cancels any charge. Its O are matched to the perfect film's by the least movement, which also names any vacant site, and a distance from the defect is from the nearest of that site and its H. r²SCAN and LAK are meta-GGAs, and HSE06 is a screened hybrid. A quadrupole coupling, as NMR sees it, is C_Q = eQV_zz/h, where V_zz is the largest principal value in size of the electric field gradient at the nucleus, with the atoms at rest and no spin. η is that tensor's asymmetry, from 0 to 1, and near 1 the sign of C_Q means little. Q is 2.85783 for ²H, −25.58 for ¹⁷O, 772 for ¹¹⁵In, 107 for ⁷¹Ga and 122 for ⁶⁷Zn, in mb (Pyykkö, Mol. Phys. 116, 1328, 2018), the last good to 8%. The cores are frozen, so their polarisation is left out. The atoms described are any H, any hydroxyl's O, the nearest metal to any H on metal and, where electrons are trapped, the nearby metal or pair of metals whose spheres gain most s electrons in r²SCAN. Beside an H, those must also match the metals that hold the electrons in our DFT code. If that leaves no O or no metal, the most changed one is added, which is that within 4 Å whose 1s level the defect moves most, up or down. In, Ga and Zn count as bonded to O within 2.65, 2.35 and 2.5 Å, and to H within 2.45, 2.2 and 2.25, and H to O within 1.3.", "film's_making": "The film is modelled by 8 cubic, periodic and stoichiometric cells of 174 atoms, with no surface and no hydrogen of their own. A learned potential cooled each from a melt, at 10 K/ps from 1,900 to 700 K, at no pressure. r²SCAN relaxed the cells to zero pressure, though a cube keeps a shear stress of about 1 GPa, and aged them: it put a vacancy (neutral, and +2) or a proton at each O, or a hydride beside each metal atom, relaxed, undid that and relaxed again, and kept any form that was over 0.04 eV lower with no O–O or metal–metal bond. A wider search can still find lower ones. A sputtered or ALD film isn't made so, and its structure may differ.", "known_errors": "Against PySCF's r²SCAN with all electrons in 11 small molecules, the gradients at In, Ga and Zn were on average 10 to 12% too small with the usual potentials, and 2 to 4% with semicore ones, which free the next s and p shells. With either they were about 4% too small at O, and 3% too large at H. In four cells of amorphous InGaZnO₄, semicore potentials raised In's by 10%, Ga's by 9% and Zn's by 4%. No value here is corrected for that. In five defects' cells with the usual potentials, a cutoff of 600 eV or four k-points moved an element's in r²SCAN by under 1% on average. No larger cell was tried, and no second code has repeated a film.", "lab_check": "Against seven measured couplings of Zn, Ga and O in crystalline oxides and hydroxides, r²SCAN's median miss was 20%, which misses our bar of 15%, LAK's 20% and HSE06's 18%. r²SCAN's were 20 to 26% too small at three Ga, 43% at the one Zn, and up to 17% too large at three O. With semicore potentials, which we tried afterwards, its median miss was 18%. We found none at In or H, or in a film.", "series": "Quadrupole couplings: added H atoms in amorphous In–Ga–Zn oxide (In:Ga:Zn = 2:3:1)", "cell": {"name": "cell 2, site 158", "atoms_with_no_defect": "In24 Ga36 Zn12 O102", "side_Å": 12.98, "film's_density_g/cm³": 5.81}, "charge": "−1", "hydrogen_is": "H on metal", "atoms_within_4_Å_of_the_defect_or_described_below,_by_their_numbers_in_this_cell,_xyz_in_Å": "H 174: 0.00 0.00 0.00; In 23: -0.08 1.75 -0.36; In 19: 0.95 -1.24 1.34; O 157: -0.19 -2.47 -0.18; O 126: -0.11 -0.09 2.63; O 78: 2.03 1.58 -0.89; O 89: -1.71 2.09 0.86; O 149: -2.79 -0.51 0.21; O 100: 2.70 -0.85 0.33; Ga 32: 0.25 -2.11 -2.00; O 146: 1.61 -0.90 -2.30; In 12: -2.06 0.49 2.17; O 158: -0.08 2.25 -2.39; Ga 25: 3.07 0.03 -1.35; O 151: -1.07 -1.23 -2.95; In 21: -2.47 -2.57 0.34; O 140: 2.60 2.09 1.72; O 135: -2.24 -1.83 2.43; O 131: 0.80 3.79 0.11; In 22: 1.40 1.12 3.46; O 113: 2.66 -0.51 2.93", "about_this_form": ["The perfect film here is a lower form of the cell, to which the search for this defect led.", "This form came from a search for H on metal, which usually isn't the lowest at this charge: in r²SCAN a hydroxyl beside a metal–metal bond is often lower."], "nuclei": [{"nucleus": "²H of atom 174", "is": "an H on metal", "neighbours_(and_how_many_O_each_metal_has)": "In at 1.79 Å (4 O), In at 2.06 Å (5 O); nearest O at 2.49 and 2.63 Å", "C_Q_MHz": {"r²SCAN": 0.064, "LAK": 0.067, "HSE06": 0.065}, "η": {"r²SCAN": 0.1, "LAK": 0.09, "HSE06": 0.11}}, {"nucleus": "¹⁷O of atom 126", "is": "the most changed O within 4 Å", "neighbours_(and_how_many_O_each_metal_has)": "In at 2.04 Å (5 O), In at 2.08 Å (6 O), In at 2.11 Å (6 O)", "from_the_defect_Å": 2.63, "in_the_perfect_film": "In at 2.07 Å (5 O), In at 2.18 Å (6 O), In at 2.23 Å (5 O), In at 2.33 Å (6 O)", "moved_from_there_Å": 1.11, "in_the_perfect_film_in_r²SCAN": {"C_Q_MHz": 1.79, "η": 0.28}, "C_Q_MHz": {"r²SCAN": 4.36, "LAK": 3.92, "HSE06": 4.67}, "η": {"r²SCAN": 0.49, "LAK": 0.51, "HSE06": 0.49}}, {"nucleus": "¹¹⁵In of atom 23", "is": "the nearest metal to an H on metal", "neighbours": "O at 2.07, 2.09, 2.18 and 2.27 Å; H at 1.79 Å; nearest metal Ga at 3.04 Å", "from_the_defect_Å": 1.79, "in_the_perfect_film": "O at 2.05, 2.13, 2.15, 2.18 and 2.23 Å; nearest metal Ga at 2.95 Å", "moved_from_there_Å": 0.32, "in_the_perfect_film_in_r²SCAN": {"C_Q_MHz": -304, "η": 0.76}, "C_Q_MHz": {"r²SCAN": 353, "LAK": 348, "HSE06": 368}, "η": {"r²SCAN": 0.35, "LAK": 0.34, "HSE06": 0.35}}], "other_atoms_within_4_Å": {"columns": "the atom (and its neighbours), its distance from the defect in Å, C_Q in MHz in the perfect film in r²SCAN, the same here in r²SCAN, LAK and HSE06, and η here in r²SCAN", "rows": ["In 19 (5 O and 1 H, was 5 O) 2.06 -110 -239 -238 -253 0.56", "O 157 (In3Ga) 2.49 -2.32 -2.48 -2.38 -2.55 0.51", "O 78 (In2Ga2) 2.73 -2.90 -2.81 -2.74 -2.88 0.21", "O 89 (In2Zn) 2.83 4.30 5.17 4.75 5.42 0.27", "O 149 (In2Ga) 2.84 -4.03 -4.04 -3.81 -4.21 1.00", "O 100 (In2Ga2) 2.85 2.75 3.52 3.34 3.60 0.46", "Ga 32 (4 O) 2.92 -12.8 12.3 12.3 12.8 0.87", "O 146 (Ga3) 2.95 5.59 5.54 5.18 5.76 0.11", "In 12 (6 O) 3.03 -85 -149 -148 -158 0.61", "O 158 (In2Ga) 3.29 4.55 4.45 4.11 4.68 0.38", "Ga 25 (6 O) 3.35 10.0 9.3 9.5 9.5 0.64", "O 151 (InGaZn) 3.37 5.42 5.37 5.02 5.55 0.84", "In 21 (6 O) 3.58 -302 -282 -281 -299 0.40", "O 140 (In2Ga2) 3.76 -2.62 -1.67 -1.56 -1.75 0.77", "O 135 (In3Ga) 3.78 -1.97 -2.44 -2.38 -2.46 0.80", "O 131 (InGa2) 3.88 5.90 5.89 5.48 6.11 0.62", "In 22 (6 O) 3.90 -318 -231 -229 -246 0.98", "O 113 (In4, was In3) 3.99 3.65 -2.78 2.61 -2.99 0.97"]}, "run_times": ["r²SCAN ground state, with core levels and field gradients, in VASP, 2 runs (174 to 175 atoms): 448 to 635 s each on 16 vCPUs (AMD EPYC).", "LAK ground state, with core levels and field gradients, in VASP (175 atoms): 787 s on 16 vCPUs (AMD EPYC).", "HSE06 ground state, with core levels and field gradients, in VASP (175 atoms): 3,519 s on 16 vCPUs (AMD EPYC)."]}